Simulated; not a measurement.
{"capacitor": "A film of polar (Pca2₁) Hf₀.₅Zr₀.₅O₂ (001), 8 cation planes thick, at the polar bulk's lattice, between RuAl(110) electrodes, with 1/2 O removed for each outermost cation at the top face", "model": "It's a periodic stack at 0 K, which starts as one domain with abrupt, coherent interfaces, though the search may move their outermost anions. One slab of the electrode joins the film's top to the next image's bottom, which shorts the capacitor. The cell's area is 79.2 Å², each plane has 6 of the film's cations, and the electrodes are strained onto it. The alloy is one ordered arrangement, with the same composition in every layer, so its gap can differ from a random alloy's. Unless a change is named, the film starts stoichiometric, with each face ending in half of a plane of O, one for each outermost cation. Polarisation is counted from the cubic fluorite's, with every O kept between its two planes of cations.", "method": "Plane-wave PAW DFT in VASP 6.6.1 at 520 eV, with 2 irreducible k-points, Gaussian smearing of 0.15 eV and no spin. For each face the learned potential PET-MAD proposed structures, from a basin-hopping search of the registry and the outermost atoms' places, at one orientation of the electrode. Where it found several low ones, they were ranked by three DFT steps each, in a film of 6 cation planes whose middle was held as in the bulk. The whole stack's atoms and its third cell vector were then relaxed in r²SCAN+rVV10, with PET-MAD proposing the steps. Every other method is a single point on that structure. A barrier is the distance from the Fermi level to the film's band edge, extrapolated to its outermost cations along the straight line of the electrostatic potential at its middle's atoms, whose slope is the field. In a polar (001) fluorite that line is fitted with a tail from each face, which falls to 31% a plane, so its field is the one that the middle would have without the faces' distortions. r²SCAN+rVV10's edges are those of a crystal that repeats the film's middle, on a Γ-centred mesh and without spin–orbit coupling. Each other method's edges are those, moved by its difference from r²SCAN+rVV10 in the bulk. r²SCAN+rVV10, PBEsol, LDA and RPBE, whose gaps are too small, are each self-consistent in the whole stack, as is TASK, whose gap is wider. The values with HSE06's edges keep r²SCAN+rVV10's potential and Fermi level in the stack. The polarisation is the Berry phase of the crystal that repeats the middle, and the displacement field adds the electrons' response to the film's field, by PBEsol's optical permittivity. A layer's offset is null where it lacks a fifth or more of the bulk's anions. A contact is a pair within 1.2 times the sum of its covalent radii, and isn't a bond where anions lie between two metals.", "known_errors": "These ideal interfaces miss our marks against measured ones, which are rough, oxidised and full of defects. Our 52 barriers with HSE06's edges are a mean of 0.6 eV (28%) off, counting three that we couldn't calculate as wholly wrong, and their changes between electrodes 0.47 eV (94%), with 71% of signs right. In GaN the Fermi level always came out too near the valence band, by up to 1.2 eV. In our own tests, HSE06 in the whole stack differed from its edges alone by a mean of 0.15 eV, and by up to 0.7 (25%). An electrode twice as thick moved two stacks' barriers by up to 0.07 eV (3%), and Quantum ESPRESSO matched VASP's PBEsol barriers to a mean of 0.01 eV (under 1%). The barriers' changes on switching also miss our mark. Eight are a mean of 0.7 eV (130%) from measured ones, which is worse than guessing no change. SrRuO₃'s screening length on BaTiO₃ is 2.1 and 3.4 times two measured ones. An electrode twice as thick moved two stacks' changes by 0.05 eV (14 and 10%). The four built-in voltages that we checked against measurements were a mean of 1.3 V (about 190%) off, and two had the wrong sign. These energies have no measured values to be checked against. Faces of nearly the same energy can have very different barriers, and the search can miss a lower one. Between HfO₂, Hf₀.₅Zr₀.₅O₂ and ZrO₂ on one electrode, beyond the usual shift between those films, 30% of the barriers differed by over 0.25 eV (14% of their mean), and the worst by 2.5 eV, which can reverse the change on switching. So such a difference may come from the face that was found, and not from the film or electrode.", "numerical_checks": {"polarised_upwards": "The relaxation took 9 DFT points, and left a largest force of 0.014 eV/Å. With the faces' tails fitted, r²SCAN+rVV10's voltage across the film, as the top's barrier less the bottom's, is -0.04 V, where a plain line gives -0.31. A single point with spin ended with moments of up to 0.42 µB, on Ru, and an energy 0.018 eV a cell lower. A finer k-mesh moves PBEsol's barriers by up to 0.011 eV (0.3% of its gap), and the voltage across the film from -0.028 to -0.013 V (by 53%). Spin moves r²SCAN+rVV10's barriers by up to 0.009 eV (0.2% of its gap), and the voltage across the film from -0.038 to -0.025 V (by 34%).", "polarised_downwards": "The relaxation took 7 DFT points, and left a largest force of 0.030 eV/Å. With the faces' tails fitted, r²SCAN+rVV10's voltage across the film, as the top's barrier less the bottom's, is -0.36 V, where a plain line gives -0.16. A single point with spin kept some moments, but changed the energy by under 0.005 eV a cell, which is too little to tell whether the stack is magnetic. A finer k-mesh moves PBEsol's barriers by up to 0.035 eV (0.9% of its gap), and the voltage across the film from -0.357 to -0.334 V (by 6%)."}, "the_film's_bulk": {"lattice": "stress-free", "atoms_in_its_cell": 12, "that_cell's_r²SCAN+rVV10_edges_A": [5.245, 5.035, 5.057], "angles_deg": [90.0, 90.0, 90.0], "gaps_eV": {"r²SCAN+rVV10": 4.59, "PBEsol": 4.03, "LDA": 3.97, "RPBE": 4.14, "TASK": 5.33, "HSE06": 5.75}, "the_polar_phase's_r²SCAN+rVV10_polarisation_across_the_film_uC_per_cm2": 54.7, "its_PBEsol_optical_permittivity": 5.22}, "the_electrodes": {"crystal": "CsCl-type RuAl", "face": "RuAl(110)", "r²SCAN+rVV10_bulk_a_b_c_A": [2.981, 2.981, 2.981], "principal_strains_to_fit_the_film_percent": [3.4, 1.6], "atomic_planes": 5, "atoms_in_its_first_plane": {"Al": 6, "Ru": 6}}, "on_switching": {"about": "Each polarity has its own lowest interfaces, so these include any change in their bonding or registry, which a real electrode may not follow. The effective screening length is ε₀ times the barrier's change over the displacement field's, and is negative where that bonding outweighs the imperfect screening.", "the_bottom_electrode": {"electron_barrier_with_the_polarisation_pointing_away_less_towards_it_eV": {"r²SCAN+rVV10": -0.11, "PBEsol": -0.11, "LDA": -0.12, "RPBE": -0.13, "TASK": -0.11, "the_methods_agree_in_sign": "yes", "PBEsol_on_a_finer_k-mesh": -0.13, "r²SCAN+rVV10_with_spin": -0.12}, "r²SCAN+rVV10_effective_screening_length_A": -0.009}, "the_top_electrode": {"electron_barrier_with_the_polarisation_pointing_away_less_towards_it_eV": {"r²SCAN+rVV10": -0.21, "PBEsol": -0.21, "LDA": -0.21, "RPBE": -0.22, "TASK": -0.22, "the_methods_agree_in_sign": "yes", "PBEsol_on_a_finer_k-mesh": -0.19, "r²SCAN+rVV10_with_spin": -0.21}, "r²SCAN+rVV10_effective_screening_length_A": -0.016}, "built-in_voltage_as_the_top's_electron_barrier_less_the_bottom's_interpolated_to_no_displacement_field_V": {"r²SCAN+rVV10": -0.19, "PBEsol": -0.19, "LDA": -0.19, "RPBE": -0.18, "TASK": -0.2, "the_methods_agree_in_sign": "yes"}, "mean_of_the_two_electron_barriers_upwards_less_downwards_eV": {"r²SCAN+rVV10": 0.05, "PBEsol": 0.05, "LDA": 0.05, "RPBE": 0.04, "TASK": 0.06, "the_methods_agree_in_sign": "too close to tell"}, "energy_polarised_upwards_less_downwards_J_per_m2": {"r²SCAN+rVV10": 0.14, "PBEsol": 0.11, "LDA": 0.11, "RPBE": 0.14, "the_methods_agree_in_sign": "yes", "PBEsol_on_a_finer_k-mesh": 0.1, "r²SCAN+rVV10_with_spin": 0.13}, "r²SCAN+rVV10_voltage_on_the_top_electrode_that_would_make_both_equally_stable_to_first_order_V": -0.12}, "what_the_change_does": {"about": "These are against the same capacitor with no change. The changed face was searched afresh, so they include any change in its reconstruction or registry, which can outweigh a small change's own effect. The O goes to O₂ at 0 K, with no zero-point energy or correction of the molecule's binding.", "without_the_change": "It stays polar, with 100% of the bulk's polarisation across its middle.", "polarised_upwards": {"outcome": "It stays polar, with 100% of the bulk's polarisation across its middle.", "shift_of_the_top's_electron_barrier_eV": {"r²SCAN+rVV10": -0.04, "PBEsol": -0.04, "LDA": -0.05, "RPBE": -0.05, "TASK": -0.04, "the_methods_agree_in_sign": "too close to tell"}, "energy_of_the_change_eV_for_each_atom_removed": {"r²SCAN+rVV10": 4.14, "PBEsol": 3.8, "LDA": 4.25, "RPBE": 3.31, "the_methods_agree_in_sign": "yes", "PBEsol_on_a_finer_k-mesh": 3.79, "r²SCAN+rVV10_with_spin": 4.13}}, "polarised_downwards": {"outcome": "It stays polar, with 106% of the bulk's polarisation across its middle.", "shift_of_the_top's_electron_barrier_eV": {"r²SCAN+rVV10": -0.21, "PBEsol": -0.2, "LDA": -0.21, "RPBE": -0.21, "TASK": -0.22, "the_methods_agree_in_sign": "yes"}, "energy_of_the_change_eV_for_each_atom_removed": {"r²SCAN+rVV10": 3.91, "PBEsol": 3.61, "LDA": 4.07, "RPBE": 3.08, "the_methods_agree_in_sign": "yes", "PBEsol_on_a_finer_k-mesh": 3.63, "r²SCAN+rVV10_with_spin": 3.92}}}, "polarised_upwards": {"outcome": "It stays polar, with 100% of the bulk's polarisation across its middle.", "between_the_outermost_cation_planes_A": 17.49, "barriers_at_the_bottom_and_top_eV": {"HSE06's edges on r²SCAN+rVV10's line-up": {"for_electrons": [2.09, 2.06], "for_holes": [3.69, 3.72]}, "r²SCAN+rVV10": {"for_electrons": [1.67, 1.63], "for_holes": [2.95, 2.99]}, "PBEsol": {"for_electrons": [1.43, 1.4], "for_holes": [2.63, 2.66]}, "LDA": {"for_electrons": [1.36, 1.33], "for_holes": [2.64, 2.67]}, "RPBE": {"for_electrons": [1.48, 1.46], "for_holes": [2.69, 2.7]}, "TASK": {"for_electrons": [2.03, 1.99], "for_holes": [3.33, 3.37]}, "PBEsol_on_a_finer_k-mesh": {"for_electrons": [1.42, 1.41], "for_holes": [2.63, 2.65]}, "r²SCAN+rVV10_with_spin": {"for_electrons": [1.66, 1.64], "for_holes": [2.96, 2.98]}}, "upward_field_in_the_film_MV_per_cm": {"r²SCAN+rVV10": -0.2, "PBEsol": -0.2, "LDA": -0.2, "RPBE": -0.1, "TASK": -0.2}, "r²SCAN+rVV10_in_the_middle": {"upward_polarisation_of_its_structure_at_no_field_uC_per_cm2": 54.7, "upward_displacement_field_uC_per_cm2": 54.6, "strain_across_the_film_percent": -0.2}, "r²SCAN+rVV10_cation_planes_from_the_bottom": {"height_A": [0.0, 2.5, 5.04, 7.57, 10.09, 12.61, 15.1, 17.49], "cations'_offset_above_their_layer's_anions_A": [null, 0.28, 0.29, 0.29, 0.3, 0.3, 0.29, null], "that_offset_in_the_bulk_A": [0.29, 0.29, 0.29, 0.29, 0.29, 0.29, 0.29, 0.29], "states_at_the_Fermi_level_per_eV_and_cation": [0.077, 0.0037, 0.0003, 2.5e-05, 5.9e-05, 0.00092, 0.009, 0.16], "cations'_mean_Bader_charge_e": [2.49, 2.67, 2.67, 2.67, 2.67, 2.67, 2.66, 2.19]}, "r²SCAN+rVV10_interfaces": {"bottom": {"outermost_cations_to_the_electrode's_first_plane_A": 2.72, "that_plane's_buckling_A": 0.27, "outermost_non-metals'_heights_beyond_those_cations_A": {"O": [1.18, 1.19, 1.2, 1.4, 1.4, 1.57]}, "contacts_from_the_film_to_the_electrode": [{"pair": "O–Al", "per_nm2": 7.6, "shortest_and_mean_A": [1.83, 1.86]}, {"pair": "O–Ru", "per_nm2": 11.4, "shortest_and_mean_A": [2.14, 2.22]}, {"pair": "Zr–Ru", "per_nm2": 6.3, "shortest_and_mean_A": [2.71, 3.27]}, {"pair": "Hf–Ru", "per_nm2": 6.3, "shortest_and_mean_A": [2.76, 3.32]}, {"pair": "Zr–Al", "per_nm2": 2.5, "shortest_and_mean_A": [2.96, 2.98]}, {"pair": "Hf–Al", "per_nm2": 5.0, "shortest_and_mean_A": [3.08, 3.23]}], "Bader_charge_of_the_electrode's_nearer_half_e_per_nm2": 4.04, "outermost_non-metals'_mean_Bader_charges_e": {"O": -1.4}, "search": "PET-MAD relaxed 192 structures, and DFT tried 4. In J/m² over the chosen one they had 0.02, 0.00, 0.06, 0.20 in r²SCAN+rVV10, roughly, and -0.03, 0.00, 0.01, 0.13 on PET-MAD."}, "top": {"outermost_cations_to_the_electrode's_first_plane_A": 2.37, "that_plane's_buckling_A": 0.47, "outermost_non-metals'_heights_beyond_those_cations_A": {"O": [-0.39, -0.12, 0.68]}, "contacts_from_the_film_to_the_electrode": [{"pair": "O–Al", "per_nm2": 1.3, "shortest_and_mean_A": [1.9, 1.9]}, {"pair": "O–Ru", "per_nm2": 2.5, "shortest_and_mean_A": [2.38, 2.45]}, {"pair": "Zr–Ru", "per_nm2": 8.8, "shortest_and_mean_A": [2.56, 3.02]}, {"pair": "Hf–Ru", "per_nm2": 7.6, "shortest_and_mean_A": [2.72, 2.99]}, {"pair": "Hf–Al", "per_nm2": 6.3, "shortest_and_mean_A": [2.86, 3.09]}, {"pair": "Zr–Al", "per_nm2": 6.3, "shortest_and_mean_A": [2.91, 3.03]}], "the_film_is_reconstructed_here": "Its atoms under the outermost cations lie up to 0.9 Å from the bulk's sites.", "Bader_charge_of_the_electrode's_nearer_half_e_per_nm2": -3.62, "outermost_non-metals'_mean_Bader_charges_e": {"O": -1.34}, "search": "PET-MAD relaxed 192 structures, and DFT tried 4. In J/m² over the chosen one they had 0.00, 0.22, 0.13, 0.17 in r²SCAN+rVV10, roughly, and 0.00, 0.04, 0.07, 0.21 on PET-MAD."}}, "r²SCAN+rVV10_structure": {"formula": "O93Hf24Zr24Al30Ru30", "cell_A": [[5.245, 0.0, 0.0], [0.005, 15.105, 0.0], [-1.229, -1.594, 30.818]], "only_these_atoms_are_printed": "those from 0.7 Å inside the outermost cations' planes to 3.7 Å outside", "atoms_x_y_z_A": "Al 5.10 0.44 -2.91; Al 1.75 2.69 -2.90; Al 3.69 12.90 -2.72; Ru 0.66 5.26 -2.72; Ru 1.05 12.84 -2.71; Ru 4.14 10.38 -2.71; Ru 2.52 7.93 -2.69; Al 5.22 7.65 -2.68; Ru 2.56 0.22 -2.67; Al 1.48 10.38 -2.66; Ru 4.33 2.88 -2.66; Al 3.25 5.38 -2.64; O 0.81 14.76 -1.57; O 0.92 3.43 -1.40; O 4.21 8.54 -1.40; O 3.44 4.18 -1.20; O 1.57 9.25 -1.19; O 3.56 14.00 -1.18; Hf 5.16 4.95 -0.08; Zr 2.52 2.62 -0.05; Hf 5.14 9.95 -0.01; Zr 2.50 7.67 0.01; Zr 2.46 12.61 0.01; Hf 5.01 15.01 0.12; O 3.40 10.97 0.66; O 0.82 6.64 0.69; O 2.07 11.86 17.10; O 4.71 10.85 17.37; Hf 0.03 7.46 17.38; Hf 4.97 2.42 17.41; Zr 2.47 5.13 17.45; Hf 0.26 12.68 17.49; Zr 2.84 10.04 17.49; Zr 2.63 14.92 17.73; O 1.32 1.40 18.17; Ru 1.21 6.18 19.60; Ru 4.83 3.92 19.68; Ru 4.74 11.23 19.72; Ru 2.96 8.77 19.78; Ru 3.24 1.19 19.79; Al 0.53 1.23 19.88; Ru 1.41 13.73 19.89; Al 3.84 6.34 19.91; Al 2.25 3.72 19.99; Al 0.37 8.74 20.00; Al 4.06 13.72 20.01; Al 2.10 11.24 20.06"}}, "polarised_downwards": {"outcome": "It stays polar, with 106% of the bulk's polarisation across its middle.", "between_the_outermost_cation_planes_A": 17.51, "barriers_at_the_bottom_and_top_eV": {"HSE06's edges on r²SCAN+rVV10's line-up": {"for_electrons": [2.2, 1.85], "for_holes": [3.58, 3.94]}, "r²SCAN+rVV10": {"for_electrons": [1.78, 1.42], "for_holes": [2.84, 3.2]}, "PBEsol": {"for_electrons": [1.54, 1.18], "for_holes": [2.51, 2.87]}, "LDA": {"for_electrons": [1.48, 1.12], "for_holes": [2.53, 2.89]}, "RPBE": {"for_electrons": [1.61, 1.24], "for_holes": [2.56, 2.93]}, "TASK": {"for_electrons": [2.14, 1.76], "for_holes": [3.21, 3.59]}, "PBEsol_on_a_finer_k-mesh": {"for_electrons": [1.55, 1.22], "for_holes": [2.5, 2.84]}}, "upward_field_in_the_film_MV_per_cm": {"r²SCAN+rVV10": -2.0, "PBEsol": -2.0, "LDA": -2.1, "RPBE": -2.1, "TASK": -2.2}, "r²SCAN+rVV10_in_the_middle": {"upward_polarisation_of_its_structure_at_no_field_uC_per_cm2": -57.8, "upward_displacement_field_uC_per_cm2": -58.7, "strain_across_the_film_percent": -0.2}, "r²SCAN+rVV10_cation_planes_from_the_bottom": {"height_A": [0.0, 2.41, 4.93, 7.45, 9.97, 12.5, 15.03, 17.51], "cations'_offset_above_their_layer's_anions_A": [null, -0.32, -0.31, -0.31, -0.3, -0.3, -0.29, null], "that_offset_in_the_bulk_A": [-0.29, -0.29, -0.29, -0.29, -0.29, -0.29, -0.29, -0.29], "states_at_the_Fermi_level_per_eV_and_cation": [0.095, 0.005, 0.0005, 4.2e-05, 3.2e-05, 0.0004, 0.0049, 0.1], "cations'_mean_Bader_charge_e": [2.34, 2.66, 2.67, 2.67, 2.67, 2.67, 2.67, 2.36]}, "r²SCAN+rVV10_interfaces": {"bottom": {"outermost_cations_to_the_electrode's_first_plane_A": 2.44, "that_plane's_buckling_A": 0.47, "outermost_non-metals'_heights_beyond_those_cations_A": {"O": [-0.13, 0.11, 0.7, 0.71, 0.72, 0.93]}, "contacts_from_the_film_to_the_electrode": [{"pair": "O–Al", "per_nm2": 5.0, "shortest_and_mean_A": [1.82, 1.92]}, {"pair": "O–Ru", "per_nm2": 5.0, "shortest_and_mean_A": [2.18, 2.24]}, {"pair": "Zr–Ru", "per_nm2": 7.6, "shortest_and_mean_A": [2.5, 3.06]}, {"pair": "Hf–Ru", "per_nm2": 6.3, "shortest_and_mean_A": [2.59, 2.97]}, {"pair": "Zr–Al", "per_nm2": 6.3, "shortest_and_mean_A": [2.82, 3.03]}, {"pair": "Hf–Al", "per_nm2": 6.3, "shortest_and_mean_A": [2.84, 3.19]}], "the_film_is_reconstructed_here": "Its atoms under the outermost cations lie up to 0.7 Å from the bulk's sites.", "Bader_charge_of_the_electrode's_nearer_half_e_per_nm2": 0.44, "outermost_non-metals'_mean_Bader_charges_e": {"O": -1.38}, "search": "PET-MAD relaxed 192 structures, and DFT tried 4. In J/m² over the chosen one they had 0.00, 0.00, 0.08, 0.04 in r²SCAN+rVV10, roughly, and 0.00, 0.00, 0.03, 0.04 on PET-MAD."}, "top": {"outermost_cations_to_the_electrode's_first_plane_A": 2.61, "that_plane's_buckling_A": 0.31, "outermost_non-metals'_heights_beyond_those_cations_A": {"O": [1.15, 1.32, 1.51]}, "contacts_from_the_film_to_the_electrode": [{"pair": "O–Al", "per_nm2": 3.8, "shortest_and_mean_A": [1.83, 1.85]}, {"pair": "O–Ru", "per_nm2": 6.3, "shortest_and_mean_A": [2.16, 2.23]}, {"pair": "Zr–Ru", "per_nm2": 7.6, "shortest_and_mean_A": [2.56, 3.23]}, {"pair": "Hf–Ru", "per_nm2": 6.3, "shortest_and_mean_A": [2.59, 3.13]}, {"pair": "Zr–Al", "per_nm2": 6.3, "shortest_and_mean_A": [2.87, 3.22]}, {"pair": "Hf–Al", "per_nm2": 5.0, "shortest_and_mean_A": [3.07, 3.25]}], "Bader_charge_of_the_electrode's_nearer_half_e_per_nm2": -0.15, "outermost_non-metals'_mean_Bader_charges_e": {"O": -1.4}, "search": "PET-MAD relaxed 192 structures, and DFT tried 4. In J/m² over the chosen one they had 0.00, 0.06, 0.05, 0.08 in r²SCAN+rVV10, roughly, and 0.00, 0.05, 0.06, 0.09 on PET-MAD."}}, "r²SCAN+rVV10_structure": {"formula": "O93Hf24Zr24Al30Ru30", "cell_A": [[5.245, 0.0, 0.0], [0.005, 15.105, 0.0], [-0.645, 1.385, 30.812]], "only_these_atoms_are_printed": "those from 0.7 Å inside the outermost cations' planes to 3.7 Å outside", "atoms_x_y_z_A": "Al 2.16 5.59 -2.68; Al 0.45 3.06 -2.67; Ru 2.94 10.66 -2.65; Al 3.82 0.72 -2.58; Al 3.87 8.00 -2.54; Ru 1.32 8.10 -2.40; Ru 4.93 12.90 -2.37; Al 0.30 10.50 -2.30; Ru 3.05 3.19 -2.30; Ru 4.79 5.55 -2.29; Al 2.24 13.19 -2.26; Ru 1.24 0.49 -2.21; O 4.59 0.60 -0.93; O 3.36 13.31 -0.72; O 0.61 9.28 -0.71; O 3.33 8.14 -0.70; Zr 2.59 10.02 -0.26; O 3.12 3.00 -0.11; Hf 5.14 7.37 -0.08; Zr 2.64 0.08 -0.03; Zr 2.47 4.90 0.04; Hf 5.06 2.40 0.13; O 0.51 4.32 0.13; Hf 5.21 12.73 0.20; O 4.46 13.48 16.82; O 1.88 9.02 16.82; O 1.78 14.18 16.91; Hf 0.19 5.05 17.37; Zr 2.67 2.40 17.51; Hf 0.20 9.94 17.53; Zr 2.80 7.37 17.53; Hf 0.02 0.05 17.57; Zr 2.75 12.54 17.58; O 1.58 5.98 18.66; O 4.14 1.37 18.83; O 4.26 5.15 19.02; Ru 0.74 1.74 20.01; Ru 2.35 11.96 20.04; Ru 2.47 4.51 20.05; Ru 0.58 9.56 20.06; Al 3.21 9.52 20.08; Ru 4.02 7.07 20.10; Ru 4.31 14.54 20.10; Al 4.97 12.04 20.11; Al 1.34 7.05 20.16; Al 1.67 14.44 20.17; Al 3.20 1.99 20.30; Al 5.17 4.24 20.32"}}, "run_times": ["r²SCAN+rVV10 relaxation of the film's bulk crystal in VASP (12 atoms): 974 s on 32 vCPUs (AMD EPYC).", "r²SCAN+rVV10, PBEsol, LDA, RPBE, TASK band edges of the film's bulk crystal in VASP (12 atoms): 110 s on 32 vCPUs (AMD EPYC).", "HSE06 band edges of the film's bulk crystal in VASP (12 atoms): 2,856 s on 32 vCPUs (AMD EPYC).", "r²SCAN+rVV10 Berry phases and PBEsol optical permittivity of the film's bulk crystal in VASP (12 atoms): 1,084 s on 32 vCPUs (AMD EPYC).", "r²SCAN+rVV10 relaxation of an electrode's bulk crystal in VASP (2 atoms): 301 s on 16 vCPUs (AMD EPYC).", "r²SCAN+rVV10 relaxation and single points of a molecule in VASP (2 atoms): 313 s on 16 vCPUs (AMD EPYC).", "search for an interface's structure with the learned potential PET-MAD, 4 runs (129 to 132 atoms): 503 to 931 s each on 32 vCPUs (AMD EPYC, Intel Xeon).", "first relaxation of a capacitor with the learned potential PET-MAD, 18 runs (165 to 204 atoms): 15 to 71 s each on 8 vCPUs (AMD EPYC, Intel Xeon).", "r²SCAN+rVV10 relaxation of a capacitor in VASP, with steps from PET-MAD, 18 runs (165 to 204 atoms): 1,410 to 7,059 s each on 32 vCPUs (AMD EPYC, Intel Xeon).", "r²SCAN+rVV10 single point of a capacitor in VASP, with Bader charges by critic2, 3 runs (201 to 204 atoms): 1,305 to 2,123 s each on 32 vCPUs (AMD EPYC, Intel Xeon).", "PBEsol, LDA, RPBE single points of a capacitor in VASP, 3 runs (201 to 204 atoms): 1,977 to 2,253 s each on 32 vCPUs (AMD EPYC).", "PBEsol single point of a capacitor in VASP, 3 runs (201 to 204 atoms): 1,155 to 1,398 s each on 32 vCPUs (AMD EPYC, Intel Xeon).", "r²SCAN+rVV10 single point of a capacitor with spin in VASP, 3 runs (201 to 204 atoms): 3,017 to 5,261 s each on 32 vCPUs (AMD EPYC).", "TASK single point of a capacitor in VASP, 3 runs (201 to 204 atoms): 976 to 2,848 s each on 32 vCPUs (AMD EPYC, Intel Xeon).", "r²SCAN+rVV10 band edges and Berry phase of a crystal that repeats the film's middle in VASP, 3 runs (12 atoms): 93 to 137 s each on 32 vCPUs (AMD EPYC)."]}